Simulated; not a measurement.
{"formula": "CaAl2Si2O8", "space_group": "P-1", "property": "point defect", "of": {"defect": "Nd on Ca's site", "site": ["Ca", "2i", 0.1892, 0.0816, 0.0767]}, "method": {"name": "HSE06 supercell at one k-point, with the atoms held where r²SCAN left them after a search in PBEsol, and corrected for its size, with the 4f electrons of Nd held in the core, as many as Nd³⁺ has", "program": "VASP 6.6.1, with our DFT code for the band gap and the permittivities, and pydefect 0.10.1 for the correction", "known_error": "This sort of defect wasn't checked systematically, but donors' levels deeper than 0.1 eV were 0.3 eV from measured ones on average, and anion vacancies' 0.5 eV; any level at which the 4f shell of Nd gains or loses an electron is missing, and so is any charge that needs one."}, "notes": ["Only the nearest neighbours are listed, so longer bonds may be left out.", "The remaining notes are on the crystal's structure and ground state.", "The gap in r²SCAN is typically 20 to 30% too narrow, by our tests."], "caution": "Some of these results are doubtful; see the notes after them.", "values": {"host_band_gap_eV": 6.72, "stable_charges": [1, 0], "further_charges_may_be_stable": true, "transition_levels": [{"charges": "+1/0", "above_valence_band_eV": null, "below_conduction_band_eV": null}]}, "structure": {"cell": {"a": 8.149, "b": 8.765, "c": 9.474, "alpha": 89.68, "beta": 82.3, "gamma": 84.89}, "sites": [["Ca", "2i", 0.1892, 0.0816, 0.0767], ["Ca", "2i", 0.2677, 0.4224, 0.5], ["Al", "2i", 0.0238, 0.7778, 0.555], ["Al", "2i", 0.1114, 0.7278, 0.0475], ["Al", "2i", 0.3802, 0.4324, 0.8101], ["Al", "2i", 0.4997, 0.0598, 0.3112], ["Si", "2i", 0.0016, 0.4458, 0.2061], ["Si", "2i", 0.1064, 0.07, 0.706], ["Si", "2i", 0.4044, 0.7607, 0.4459], ["Si", "2i", 0.4762, 0.7462, 0.9544], ["O", "2i", 0.0066, 0.0651, 0.331], ["O", "2i", 0.0088, 0.7002, 0.8982], ["O", "2i", 0.026, 0.12, 0.8703], ["O", "2i", 0.0664, 0.3778, 0.3531], ["O", "2i", 0.089, 0.2071, 0.5901], ["O", "2i", 0.1337, 0.5592, 0.1377], ["O", "2i", 0.1828, 0.4658, 0.7539], ["O", "2i", 0.2282, 0.6983, 0.5108], ["O", "2i", 0.2924, 0.8255, 0.0217], ["O", "2i", 0.295, 0.0102, 0.7122], ["O", "2i", 0.3725, 0.9148, 0.3596], ["O", "2i", 0.3955, 0.2802, 0.9289], ["O", "2i", 0.4329, 0.1314, 0.1536], ["O", "2i", 0.4455, 0.5958, 0.8723], ["O", "2i", 0.4748, 0.2154, 0.4325], ["O", "2i", 0.4974, 0.3887, 0.6414]], "relaxed_in": "r²SCAN", "starting_structure": "a calculated one from the Materials Project"}, "ground_state": {"method": "r²SCAN", "program": "our DFT code", "energy_above_hull_meV_per_atom": 4, "magnetic_order": "none"}, "notes_on_the_results": {"notes": ["Charges from +1 to −1 were calculated, in a supercell of 104 atoms whose images lie 11.4 Å apart. There, at one mean-value k-point, away from Γ, VASP relaxed 13 defect structures with PBEsol, and then, with r²SCAN, the best at each charge that the defect held. A relaxation stops, often at its first step in the second functional, once it is predicted to gain under 4 meV more in the first or 8 meV in the second, and that gain is counted. One that runs out of steps may have up to 50 meV left. The size correction (after Kumagai and Oba) uses a static permittivity of 5.5 to 10.2 by axis. Of two sites it is on the one that is lowest at a charge of +1, by 0.02 eV in PBEsol. Its other charges were started only there, and on another site its levels may differ.", "VASP then ran HSE06 on two of the defect's structures and on the perfect cell, with the atoms held. Those are the states that were stable in r²SCAN or might become so, and the hybrid hasn't tested any other charge. The valence-band top is the perfect cell's highest level, moved by r²SCAN's step from its k-point to the true top, and the gap of 6.7 eV is HSE06's by our DFT code.", "As the Fermi level rises through the gap, the defect's charge goes from +1 to 0. (+1/0) isn't settled: at a charge of 0, the study in r²SCAN, with self-interaction taken out, traps its electron, and the hybrid binds it less than that study does, and by under 0.6 eV if at all, on a structure from that study. It isn't known whether the defect can turn negative.", "Counting from the valence-band top, the study from r²SCAN's energies, in the same gap, has (+1/0) at 5.36 eV. That study's energy at a charge of 0 isn't plain r²SCAN's, whose self-interaction tends to spread a carrier. The trapped electron's energy is taken from its orbital, as calculated in the same structure without that carrier. Not all of that study's levels are settled.", "At a charge of +1, it has 7 O at 2.31 to 2.67 Å, where Ca had 7 O at 2.28 to 2.77 Å.", "With self-interaction taken out, the study in r²SCAN traps an electron 1.36 eV from the conduction-band bottom, at a charge of 0. Methods can differ by half an eV or more on such a carrier, even on one structure.", "The 4f electrons of Nd are held in the core, so any band edge, level or trapping that they would bring is left out. At a charge of −1 the extra electrons spread widely from each of the search's usual starting structures that settled in PBEsol, whose conduction band lies too low. So four distorted starting structures were relaxed again at a k-point where that band lies 0.65 eV higher. The lowest structure that kept those electrons localised was relaxed in r²SCAN at the usual k-point, and kept them there too.", "These further numbers aren't settled. A state at a charge of 0 isn't counted, since a carrier is bound less than in r²SCAN with its self-interaction taken out. If it is counted, then by HSE06's own states, at +1 and 0, (+1/0) lies 0.51 eV below the conduction-band bottom.", "No starting structure put a second electron into the first one's distortion, so a state with two may lie lower than any here, which would deepen its level or add one.", "HSE06 often makes so wide a gap too narrow, by a few tenths of an eV or, in the widest, by over 2 eV, so levels may lie further from one edge or both than is given, and one just inside the true gap may be missed.", "Another form of this crystal is 4 meV per atom lower, so this one may be unstable to a distortion that this supercell can't hold."]}, "run_times": {"this_property": ["Our DFT code, r²SCAN single point (52 atoms, 16 k-points): 9 s on 16 vCPUs (AMD EPYC).", "Our DFT code, HSE06 single point (52 atoms, 12 k-points): 2.5 min on 32 vCPUs (AMD EPYC).", "Our DFT code, r²SCAN single point with band energies (52 atoms, 36 k-points, bands at 4 k-points): 17 s on 16 vCPUs (AMD EPYC).", "Our DFT code, r²SCAN DFPT Γ-point phonons, permittivity and Born charges with their ground state (52 atoms, 16 k-points, further k-points of its own for the field's response): 9 s on one H100 GPU.", "pydefect, finite-size charge corrections, 18 runs: 2 to 4 s each on 4 vCPUs, summing to 50 s.", "Its runs, timed or not, include those on the perfect crystal, and the semilocal search for the defect's structures."]}}